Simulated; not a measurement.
{"formula": "V6W3Mo", "space_group": "P2_1/m", "property": "plasma frequency and Fermi velocity", "method": {"name": "r²SCAN", "program": "The DFT code and BoltzTraP2 26.3.1", "known_error": "In our tests on 28 metals, its plasma frequencies missed the measured ones by 13% in the median and were mostly too high, most of all in the magnets Fe and FeSn, at 1.7 and 2.6 times the measured."}, "notes": ["The sums over the Fermi surface are at 300 K, without spin–orbit coupling. The plasma frequency is Drude's, unscreened. All electrons are taken to have one mean free path λ, which isn't calculated. Correlations that make electrons heavier are left out.", "These are the figures of the magnetic order that is given, and can change much with that order.", "The remaining notes are on the crystal's structure and ground state.", "r²SCAN can give a metal moments that are too large, or that the real one lacks, and can choose the wrong order."], "caution": "Some of these results are doubtful; see the notes after them.", "structure": {"cell": {"a": 7.486, "b": 4.31, "c": 9.172, "beta": 105.86}, "sites": [["V", "2e", 0.0493, 0.25, 0.3994], ["V", "2e", 0.15, 0.25, 0.6981], ["V", "2e", 0.2484, 0.25, 0.9999], ["V", "2e", 0.4496, 0.25, 0.5996], ["V", "2e", 0.6514, 0.25, 0.2001], ["V", "2e", 0.8511, 0.25, 0.8007], ["W", "2e", 0.3507, 0.25, 0.3012], ["W", "2e", 0.5463, 0.25, 0.8982], ["W", "2e", 0.7542, 0.25, 0.499], ["Mo", "2e", 0.9484, 0.25, 0.1029]], "relaxed_in": "r²SCAN", "starting_structure": "a calculated one from the Alexandria database"}, "values": {"plasma_frequency_eV": 5.21, "rms_fermi_velocity_1e5_m_per_s": 4.16, "resistivity_times_mean_free_path_1e-16_ohm_m2": 8.7, "lowest_plasma_frequency_eV": 4.8, "highest_plasma_frequency_eV": 5.47, "resistivity_times_mean_free_path_along_best_axis_1e-16_ohm_m2": 7.92, "resistivity_times_mean_free_path_along_worst_axis_1e-16_ohm_m2": 10.3, "spin_polarisation_of_current_percent": 25}, "ground_state": {"method": "r²SCAN", "program": "dft", "energy_above_hull_meV_per_atom": 6, "magnetic_order": "ferromagnetic"}, "notes_on_the_results": {"notes": ["The plasma frequency is 5.47 eV at 6° from a, 5.34 along b and 4.80 at 6° from the normal to the ab plane, with a root mean square of 5.21.", "The resistivity times λ is 7.92 × 10⁻¹⁶ Ω m² at 7° from a, 8.22 along b and 10.3 at 7° from the normal to the ab plane, with a harmonic mean of 8.70.", "The mean plasma frequency is 4.13 eV for the majority spin and 3.18 eV for the minority spin, which add in squares. In these sums the two spins have 0.31 and 0.55 states per eV and atom, with root-mean-square velocities of 5.48 and 3.18 × 10⁵ m/s. With one relaxation time, the current's spin polarisation is 25%, in favour of the majority spin.", "These figures aren't quite converged: between the two densest k-meshes that were used, the lowest, the middle and the highest plasma frequency differ by 0.17, 0.16 and 0.15 eV, and their root mean square by 3%.", "A check of the slopes at some points suggests that the interpolation makes the plasma frequency about 4% too low."]}, "run_times": {"this_property": ["r²SCAN single point with band energies, 56 runs (20 atoms, 336 k-points, spin-polarised): from 61 s (bands at 80 k-points) to 6.3 min (bands at 359 k-points) on 16 vCPUs, summing to 2.3 h.", "BoltzTraP2, band interpolation and Boltzmann transport, 4 runs (20 atoms): from 7 s (31 bands, 80 irreducible k-points) to 20 s (33 bands, 1,408 irreducible k-points) on 4 vCPUs (Intel Xeon), summing to 45 s.", "BoltzTraP2, band interpolation and Boltzmann transport, 2 runs (20 atoms, 34 bands): 52 s (3,938 irreducible k-points) and 9.7 min (11,484 irreducible k-points) on 32 vCPUs.", "Together these used 43 vCPU-hours."]}}